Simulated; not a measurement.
{"formula": "PtIn6Ge2O9", "space_group": "Fm-3m", "property": "infrared spectrum", "method": {"name": "r²SCAN, from the harmonic vibrations at Γ and the Born charges", "program": "dft", "known_error": "In our tests of r²SCAN on 200 measured infrared and Raman lines of 41 crystals, half of the frequencies were within 1.6% and nine in ten within 7%, soft ones worst, but no intensity was compared with a measurement."}, "notes": ["The lines are at their harmonic, transverse frequencies. Stability away from Γ wasn't calculated. Only some are described one by one, mostly the strongest. Intensities are areas, averaged over directions and for a mole of the formula as it's written. A relative one has the largest as 100, and is null where symmetry forbids the line. Only the main shares of the kinetic energy are given. A line with no motion named may still stretch bonds.", "The values leave out spin–orbit coupling.", "The remaining notes are on the crystal's structure and ground state.", "The gap of an oxide of Zn, Cd, In or tetravalent Sn in r²SCAN is often half the real one."], "structure": {"cell": {"a": 10.1}, "sites": [["Pt", "4a", 0, 0, 0], ["In", "24e", 0.2615, 0, 0], ["Ge", "8c", 0.25, 0.25, 0.25], ["O", "4b", 0.5, 0.5, 0.5], ["O", "32f", 0.3504, 0.3504, 0.3504]], "relaxed_in": "r²SCAN", "starting_structure": "a measured one from the Crystallography Open Database"}, "values": {"infrared_active_lines": 6, "strongest_line_cm-1": 369, "its_intensity_km_per_mol": 8418, "total_intensity_km_per_mol": 14548, "highest_polar_longitudinal_frequency_cm-1": 758, "lines": [{"frequency_cm-1": 75, "symmetry": "T1g", "relative_intensity": null, "raman_active": false, "kinetic_energy": "In 95%"}, {"frequency_cm-1": 188, "symmetry": "T1u", "relative_intensity": 26, "raman_active": false, "kinetic_energy": "In 44%, Pt 42%"}, {"frequency_cm-1": 210, "symmetry": "T1u", "relative_intensity": 22, "raman_active": false, "kinetic_energy": "In 47%, O 23%, Ge 22%"}, {"frequency_cm-1": 328, "symmetry": "T1u", "relative_intensity": 2, "raman_active": false, "kinetic_energy": "O 93%", "motion": "stretches In–O"}, {"frequency_cm-1": 369, "symmetry": "T1u", "relative_intensity": 100, "raman_active": false, "kinetic_energy": "O 70%, Ge 28%", "motion": "bends GeO₄ groups"}, {"frequency_cm-1": 741, "symmetry": "T1u", "relative_intensity": 21, "raman_active": false, "kinetic_energy": "O 86%", "motion": "stretches Ge–O antisymmetrically"}, {"frequency_cm-1": 772, "symmetry": "A1g", "relative_intensity": null, "raman_active": true, "kinetic_energy": "O 100%", "motion": "stretches Ge–O symmetrically"}], "all_absorbing_lines_cm-1": [102, 188, 210, 328, 369, 741], "their_relative_intensities": [2, 26, 22, 2, 100, 21]}, "ground_state": {"method": "r²SCAN", "program": "dft", "energy_above_hull_meV_per_atom": 0, "magnetic_order": "none"}, "notes_on_the_results": {"notes": ["By symmetry, the optical modes are 2A1g + 2Eg + 4T2g, seen in Raman spectra alone; 6T1u, seen in infrared spectra alone; and A2u + Eu + 2T1g + 2T2u, seen in neither.", "The Born charges, as means over directions and each element's atoms, are −2.06 for Pt, 3.33 for In, 3.15 for Ge and −2.69 for O. A flat surface's strongest phonon polariton, at which the permittivity is −1, lies at 475 cm⁻¹."]}, "run_times": {"this_property": ["r²SCAN DFPT Γ-point phonons, permittivity and Born charges with their ground state (18 atoms, 4×4×4 k-mesh, 8×8×8 k-mesh for the field's response in a reduced basis): 3.5 min on 16 vCPUs (AMD EPYC)."]}}